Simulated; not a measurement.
{"formula": "SrS", "space_group": "Fm-3m", "property": "point defect", "of": {"defect": "Y on Sr's site"}, "method": {"name": "r²SCAN+rVV10 supercell at one k-point, searched from several starting structures in PBEsol, corrected for its size, and set against HSE06's band edges", "program": "VASP 6.6.1, with our DFT code for the band edges and the permittivity, and pydefect 0.10.1 for the correction", "known_error": "Twenty donors' levels were 0.15 eV from measured ones on average, but the seven deeper than 0.1 eV were 0.4 off and the worst 1.4; formation energies were 0.5 eV off for Schottky and Frenkel pairs, nearly all in halides, and a like calculation of neutral oxygen vacancies was 0.8 eV off."}, "notes": ["Charges from +1 to −3 were calculated, in a supercell of 54 atoms whose images lie 12.8 Å apart. There, at one mean-value k-point, away from Γ, VASP relaxed 18 defect structures with PBEsol, and then, with r²SCAN+rVV10, the best at each charge that the defect held. A relaxation stops, often at its first step in the second functional, once it is predicted to gain under 4 meV more in the first or 8 meV in the second, and that gain is counted. One that runs out of steps may have up to 50 meV left. The size correction (after Kumagai and Oba) uses a static permittivity of 10.2.", "Only the nearest neighbours are listed, so longer bonds may be left out. Where Y has a partly filled d shell, its levels are less sure, since r²SCAN misplaces such a shell. HSE06 often makes so wide a gap too narrow, by a few tenths of an eV or, in the widest, by over 2 eV, so levels may lie further from one edge or both than is given, and one just inside the true gap may be missed. The edges' error also passes into the formation energies of charged states, and of those with a shallow or localised carrier.", "The remaining notes are on the crystal's structure and ground state.", "The gap in r²SCAN+rVV10 is typically 20 to 30% too narrow, by our tests."], "caution": "Some of these results are doubtful; see the notes after them.", "values": {"host_band_gap_eV": 3.45, "stable_charges": [1, 0], "further_charges_may_be_stable": true, "transition_levels": [{"charges": "+1/0", "above_valence_band_eV": 3.39, "below_conduction_band_eV": 0.06}], "formation_energy_with_fermi_level_at_valence_band_top_eV": {"+1": -2.8, "0": 0.59}, "formation_energy_with_fermi_level_in_mid_gap_eV": -1.07, "growth_for_these_energies": {"favours_the_defect": "most", "chemical_potentials_from_elements_at_0_K_eV": {"Y": -1.27, "Sr": -1.63}, "in_equilibrium_with": ["solid YS from the Materials Project"]}, "unpaired_electrons": {"+1": 0, "0": 1}}, "structure": {"cell": {"a": 6.016}, "sites": [["Sr", "4a", 0, 0, 0], ["S", "4b", 0.5, 0.5, 0.5]], "relaxed_in": "r²SCAN+rVV10", "starting_structure": "a measured one from the Crystallography Open Database"}, "ground_state": {"method": "r²SCAN+rVV10", "program": "our DFT code", "energy_above_hull_meV_per_atom": 0, "magnetic_order": "none"}, "notes_on_the_results": {"notes": ["Aligned by the mean electrostatic potential, HSE06's valence-band top lies 0.40 eV below r²SCAN+rVV10's, and its conduction-band bottom 0.22 eV above r²SCAN+rVV10's, whose gap is 2.82 eV with the supercell's settings. Unless it is said below, a deep level stays put while those edges move, so its depth changes by that edge's shift.", "At the level (+1/0) the electron is localised on a single Y (one with 6 S neighbours), though it is at the point of spreading. Its energy is taken from the orbital that it fills, in the distorted cell with that orbital empty, since r²SCAN would spread it out, and moves with the conduction-band bottom from r²SCAN to HSE06. It isn't known whether the defect can turn negative, since no starting structure put a second electron into the first one's distortion.", "At a charge of +1, it has 6 S at 2.82 Å, where Sr had 6 S at 3.01 Å. At a charge of 0 the defect has the localised electron. 63% of its orbital is on one Y. The Y's 6 bonds to S, of 2.82 Å, lengthen by between 0.04 and 0.17 Å.", "At a charge of −1 the extra electrons spread widely from each of the search's usual starting structures that settled in PBEsol, whose conduction band lies too low. So three distorted starting structures were relaxed again at a k-point where that band lies 0.28 eV higher. None gave a settled structure with those electrons localised in the gap. A DX centre isn't ruled out.", "These further numbers aren't settled. The distortion that traps the electron costs 0.66 eV, so that its light would peak at 2.73 eV.", "With the Fermi level less than 2.80 eV above the valence-band top its energy is below zero, so it would form until it had pushed the Fermi level back."]}, "run_times": {"this_property": ["Our DFT code, r²SCAN single point, 2 runs (2 atoms): 4 s (9×9×9 k-mesh) and 6 s (6×6×6 k-mesh) on 4 vCPUs (AMD EPYC).", "Our DFT code, r²SCAN single point with band energies, 3 runs (2 atoms): from 4 s (6×6×6 k-mesh, bands at 46 k-points) to 4 s (7×7×7 k-mesh, bands at 4 k-points) on 4 vCPUs (AMD EPYC), summing to 12 s.", "Our DFT code, HSE06 single point (2 atoms, 6×6×6 k-mesh): 4 s on 16 vCPUs (AMD EPYC).", "Our DFT code, r²SCAN DFPT Γ-point phonons, permittivity and Born charges with their ground state (2 atoms, 6×6×6 k-mesh, further k-points of its own for the field's response): 7 s on 4 vCPUs (AMD EPYC).", "pydefect, finite-size charge corrections, 24 runs: 2 to 3 s each on 4 vCPUs (AMD EPYC), summing to 64 s.", "Its runs, timed or not, include those on the perfect crystal, and any on an element, but not those behind its hull of competing phases."]}}